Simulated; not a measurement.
{"case": "Si in place of Ga at the interface of Pt(001) on GaAs(001)", "method": "The results below are calculated by density functional theory, and not measured. Each follows the name of its functional. The learned potential PET-MAD relaxed 58 starting structures. From its lowest and displacements of the best, r²SCAN in our DFT code (PAW, 500 eV, Gaussian smearing of 0.1 eV) relaxed 12 to 0.02 eV/Å on a shifted 3×3 k-mesh, and gave the listed sites' values on 5×5. The slab has a dipole correction. Its two ends are held, at the distance that PET-MAD's relaxation or else the clean cell gave, unless r²SCAN's stress across it was over 0.3 GPa and so reset that. HSE06, also in our DFT code, ran on the whole cell at r²SCAN's structures. Its value is its difference from r²SCAN on 2×2, added to r²SCAN's. Taking that on 2×2 with another shift instead moves the energies and shifts that are given by up to 0.07 eV. For 3 of HSE06's sites our DFT code warned that a state with a gap or unpaired electrons might lie lower, which wasn't pursued. Band edges are the bulk crystal's in the same functional, placed in the cell by the potential at its atoms. For the lower density, only each region's lowest site, and any undistorted rival of a distorted one, were relaxed again by r²SCAN in a wider cell, with spin where they had it and values on 3×3. The meshes leave a change of under about 0.03 eV between the densities unresolved. A site has spin only where a moment is given. Nothing has spin–orbit coupling.", "check_against_measurements": "Too few measurements were found to check this method on compounds: r²SCAN missed 5 measured shifts of the barrier, all but one by hydrogen at an unknown density, by 0.06 eV (root mean square), against 0.14 eV for guessing no change. At contacts on Si and Ge the same method failed its checks of both segregation energies and shifts. No measurement tested a segregation or partition energy at a contact on a compound, which site is lowest, the barriers themselves, or any value in HSE06 or at the lower density.", "numerical_checks": "In 24 cases at contacts, r²SCAN single points in VASP came within 0.08 eV of our DFT code's for one segregation energy each and any shift, and a finer k-mesh moved those by up to 0.04 eV. A longer search found no lower site for that energy but for a form of Se in Si that only a dense sheet can take. A slab thinner by a fifth moved four dopants' energies at one contact by up to 0.07 eV from the semiconductor's interior and 0.13 eV from the metal's.", "limits": "This is one ordered interface at 0 K, with one dopant atom in each cell. It has no steps, dislocations, vacancies, clusters or second phases, which can dominate a real sample, and nothing tests whether so much of the dopant would dissolve.", "interface": "Calculated figures here are r²SCAN's, unless another method is named. Pt (fcc, space group Fm-3m, with a = 3.94 Å before straining) is laid with its (001) face on GaAs(001), and its [1 0 0] direction along the semiconductor's [1 1 0]. The semiconductor has r²SCAN's own lattice, and the contact is strained to fit it, by +1.7% both along that direction and across it. That leaves it under a mean tension of 1.9 GPa, which a relaxed film lacks. That stress lowers a dopant's energy inside the contact by about 0.06 eV for each 5 Å³ that it adds, and does the opposite for one that shrinks the crystal. This orientation was picked because it fits a small cell, and needn't be the one in which a real film grows. The GaAs ends in a plane of 4 Ga. The next plane has 8 Pt, and the one over it 8 Pt. The bonds from the semiconductor to the contact, up to 1.2 times the sum of the covalent radii, are 16 Ga–Pt of 2.54 to 2.59 Å and 2 As–Pt of 2.69 Å. The slab has 30 Å of the semiconductor under 16 Å of the contact. The contact's far face is held on the strained crystal's sites, and is bare. The clean slab is calculated without spin, though r²SCAN would give the contact moments of up to 0.4 μB an atom, which the real metal lacks. Hydrogen closes 6 of the 8 bonds of the semiconductor's far face, and lone pairs fill the rest. The learned potential PET-MAD searched over where each crystal ends and how the two lie, with single atoms of Pt added or removed, and r²SCAN relaxed 10 of its lowest structures. The lowest of those was taken, with chemical potentials in the middle of their range. Short anneals with that potential then found no lower arrangement of the same atoms. The search may have missed a lower structure, and kept only abrupt ones, so any mixing or further reaction of the two crystals is left out. The structure wasn't compared with a measured one.", "definitions": "The segregation energy is that of the cell with Si on the lowest site found at the interface, less that with it on the lowest found in one side's interior, both in place of Ga. It is negative where the dopant prefers the interface, which reaches from about 4.0 Å under the boundary to 3.7 Å over it. The boundary is the height at which GaAs, below, meets Pt. The energies in sites count from that lowest site at the interface. Every cell is neutral and has one dopant, so in an interior too the dopants form a sheet. Its carriers can pass to the other side, 1 to 2 nm away, so that reference isn't a bulk crystal's at a set Fermi level. The shift is the doped cell's barrier for electrons less the clean cell's, from the electrostatic potential at the deep atoms of each side, so that it includes any band bending in the first 1 to 2 nm. The barrier for holes changes by as much the other way. A barrier lies between the Fermi level and a band edge of bulk GaAs, and is negative where the Fermi level is in that band. It wasn't tried in place of As or Pt or as an interstitial, where it may lie lower.", "warnings": ["HSE06 had a coarse k-mesh here, on which other contacts' shifts were up to about 0.1 eV off.", "Inside GaAs the dopant trades some charge with Pt, which lowers that reference by an amount that depends on its depth and density.", "Some of these results are doubtful; see the notes after them."], "dopant_density_in_1e14_per_cm2": 1.56, "segregation_energy_eV": {"from the interior of GaAs": {"r2SCAN": -1.85, "HSE06": -1.93}}, "electron_barrier_shift_eV": {"r2SCAN": -0.06, "HSE06": -0.06}, "lowest_site_at_the_interface": {"relaxed_in": "r2SCAN", "place": "the first atomic layer of GaAs", "sort": "in place of Ga", "height_over_the_boundary_A": -0.6, "neighbours": "4 Pt at 2.38 to 2.49 Å and 2 As at 2.46 to 2.51 Å", "replaces_atom": 82}, "barriers_eV": {"r2SCAN": {"clean": {"for electrons": 0.59, "for holes": 0.37}, "doped": {"for electrons": 0.53, "for holes": 0.43}}, "HSE06": {"clean": {"for electrons": 0.84, "for holes": 0.51}, "doped": {"for electrons": 0.78, "for holes": 0.57}}}, "at_a_lower_density_in_r2SCAN": {"dopant_density_in_1e14_per_cm2": 0.78, "segregation_energy_eV": {"from the interior of GaAs": -1.67}, "electron_barrier_shift_eV": -0.03, "neighbours_at_the_interface": "4 Pt at 2.38 to 2.50 Å and 2 As at 2.45 to 2.49 Å"}, "sites": [{"relaxed_in": "r2SCAN", "place": "the interior of GaAs", "sort": "in place of Ga", "height_over_the_boundary_A": -15.0, "neighbours": "4 As at 2.41 to 2.42 Å", "replaces_atom": 39, "counts_as_the_interface": false, "energy_eV": {"r2SCAN": 1.85, "HSE06": 1.93}, "raises_the_upper_ends_levels_against_the_lowers_by_eV": {"r2SCAN": 1.14}}, {"relaxed_in": "r2SCAN", "place": "the seventh atomic layer of GaAs", "sort": "in place of Ga", "height_over_the_boundary_A": -9.3, "neighbours": "4 As at 2.39 to 2.41 Å", "replaces_atom": 43, "counts_as_the_interface": false, "energy_eV": {"r2SCAN": 1.48}, "raises_the_upper_ends_levels_against_the_lowers_by_eV": {"r2SCAN": 1.07}}, {"relaxed_in": "r2SCAN", "place": "the third atomic layer of GaAs", "sort": "in place of Ga", "height_over_the_boundary_A": -3.8, "neighbours": "4 As at 2.38 to 2.40 Å", "replaces_atom": 100, "counts_as_the_interface": true, "energy_eV": {"r2SCAN": 0.87, "HSE06": 0.84}, "electron_barrier_shift_eV": {"r2SCAN": -0.25, "HSE06": -0.25}}, {"relaxed_in": "r2SCAN", "place": "the first atomic layer of GaAs", "sort": "in place of Ga", "height_over_the_boundary_A": -0.6, "neighbours": "4 Pt at 2.38 to 2.49 Å and 2 As at 2.46 to 2.51 Å", "replaces_atom": 82, "counts_as_the_interface": true, "energy_eV": {"r2SCAN": 0.0, "HSE06": 0.0}, "electron_barrier_shift_eV": {"r2SCAN": -0.06, "HSE06": -0.06}}], "change_in_an_electrons_potential_energy": {"about": "In r²SCAN, with the dopant on that lowest site: the median over the other atoms in slices of 4 Å, against the deep atoms of GaAs.", "height_over_the_boundary_A": [-30, -26, -22, -18, -14, -10, -7, -2, 2, 6, 9, 13, 16], "eV": [0.0, 0.0, 0.0, 0.0, 0.0, 0.0, 0.0, 0.0, 0.06, 0.06, 0.06, 0.06, 0.06]}, "structures": {"about": "Cartesian positions in Å, both relaxed in r²SCAN. The doped one has the lowest site at the interface, and began from PET-MAD's relaxed structure. Atoms count from 1.", "cell": [[8.0141, 0.0, 0.0], [0.0, 8.0141, 0.0], [0.0, 0.0, 60.8403]], "boundary_z": 38.16, "held_atoms": [1, 2, 8, 9, 15, 16, 22, 23, 29, 30, 31, 32, 33, 34, 123, 124, 129, 130, 135, 136, 141, 142, 147, 148, 153, 154, 159, 160, 165, 166], "clean": ["As 1.995 0.055 7.341", "Ga 4.171 4.026 8.948", "As 3.997 6.024 10.361", "Ga 6.001 1.984 11.778", "As 6.001 4.008 13.180", "Ga -0.001 0.003 14.614", "As 8.004 2.006 16.031", "As 1.994 3.874 7.729", "Ga 3.824 0.018 8.948", "As 3.997 2.017 10.360", "Ga 6.001 6.032 11.780", "As 6.001 0.002 13.211", "Ga 7.995 4.010 14.614", "As 8.004 6.013 16.031", "As 6.002 7.880 7.730", "Ga 7.831 4.026 8.948", "As 8.005 6.025 10.361", "Ga 1.994 2.025 11.780", "As 1.994 4.009 13.212", "Ga 3.989 0.003 14.614", "As 3.998 2.006 16.031", "As 6.001 4.060 7.341", "Ga 0.165 0.019 8.948", "As 8.005 2.018 10.361", "Ga 1.994 5.991 11.779", "As 1.994 0.001 13.181", "Ga 4.007 4.010 14.614", "As 3.998 6.013 16.031", "H 1.994 6.561 7.213", "H 1.994 4.654 6.445", "H 1.993 2.507 7.095", "H 6.002 6.513 7.095", "H 6.001 0.646 6.446", "H 6.001 2.552 7.217", "Ga 1.994 6.011 17.447", "As 1.994 0.003 18.863", "Ga 3.996 4.010 20.285", "As 3.994 6.013 21.703", "Ga 6.001 2.006 23.114", "As 6.001 4.010 24.529", "Ga 7.995 0.003 25.956", "As 7.990 2.006 27.374", "Ga 1.994 6.013 28.763", "As 1.994 0.003 30.169", "Ga 3.955 4.010 31.629", "Ga 1.994 2.009 17.448", "As 1.994 4.010 18.867", "Ga 3.994 0.003 20.285", "As 3.994 2.006 21.702", "Ga 6.001 6.014 23.114", "As 6.001 0.003 24.530", "Ga 7.995 4.010 25.956", "As 7.990 6.013 27.374", "Ga 1.994 2.006 28.763", "As 1.994 4.010 30.169", "Ga 3.955 0.003 31.629", "Ga 6.001 6.016 17.451", "As 6.001 0.003 18.871", "Ga 8.005 4.010 20.285", "As 8.007 6.013 21.703", "Ga 1.994 2.007 23.127", "As 1.994 4.010 24.548", "Ga 4.006 0.003 25.956", "As 4.012 2.006 27.374", "Ga 6.001 6.013 28.821", "As 6.001 0.003 30.251", "Ga 0.032 4.010 31.629", "Ga 6.001 2.004 17.450", "As 6.001 4.010 18.867", "Ga 8.007 0.003 20.285", "As 8.007 2.006 21.702", "Ga 1.994 6.013 23.127", "As 1.994 0.003 24.547", "Ga 4.006 4.010 25.956", "As 4.012 6.013 27.374", "Ga 6.001 2.006 28.821", "As 6.001 4.010 30.251", "Ga 0.032 0.003 31.629", "As 3.927 6.013 33.047", "Ga 6.000 2.006 34.329", "As 6.000 4.010 35.696", "Ga 7.819 0.003 37.338", "Pt 7.984 2.006 38.904", "Pt 6.000 2.006 40.954", "Pt 3.981 2.006 42.836", "Pt 3.919 0.003 40.898", "Pt 1.993 0.003 42.835", "Pt 1.993 0.002 38.725", "As 3.927 2.006 33.047", "Ga 6.000 6.013 34.329", "As 6.000 0.003 35.696", "Ga 7.819 4.010 37.338", "Pt 7.983 6.014 38.904", "Pt 6.000 6.013 40.954", "Pt 3.981 6.014 42.836", "Pt 3.919 4.010 40.898", "Pt 1.993 4.010 42.835", "Pt 1.993 4.011 38.725", "As 0.059 6.013 33.047", "Ga 1.993 2.006 34.605", "As 1.993 4.010 36.041", "Ga 4.181 0.003 37.338", "Pt 4.016 2.006 38.904", "Pt 1.993 2.006 40.847", "Pt 0.005 2.006 42.836", "Pt 0.067 0.003 40.898", "Pt 6.000 0.003 42.812", "Pt 6.000 0.003 39.110", "As 0.059 2.006 33.047", "Ga 1.993 6.013 34.606", "As 1.993 0.003 36.041", "Ga 4.181 4.010 37.338", "Pt 4.017 6.013 38.904", "Pt 1.993 6.013 40.847", "Pt 0.005 6.014 42.836", "Pt 0.067 4.010 40.898", "Pt 6.000 4.010 42.812", "Pt 6.000 4.010 39.110", "Pt 6.000 2.006 44.730", "Pt 4.005 2.006 46.669", "Pt 1.993 2.007 48.607", "Pt 8.002 2.007 50.527", "Pt 6.000 2.006 52.421", "Pt 3.997 2.006 54.340", "Pt 3.995 0.003 44.751", "Pt 1.993 0.003 46.679", "Pt 8.006 0.003 48.605", "Pt 6.000 0.003 50.523", "Pt 3.996 0.003 52.421", "Pt 1.993 0.003 54.340", "Pt 6.000 6.014 44.730", "Pt 4.005 6.014 46.669", "Pt 1.993 6.014 48.607", "Pt 8.002 6.014 50.527", "Pt 6.000 6.014 52.421", "Pt 3.997 6.014 54.340", "Pt 3.995 4.010 44.751", "Pt 1.993 4.010 46.679", "Pt 8.006 4.010 48.605", "Pt 6.000 4.010 50.523", "Pt 3.996 4.010 52.421", "Pt 1.993 4.010 54.340", "Pt 1.993 2.006 44.754", "Pt 7.995 2.006 46.669", "Pt 6.000 2.007 48.611", "Pt 3.997 2.007 50.527", "Pt 1.993 2.006 52.421", "Pt 8.004 2.006 54.340", "Pt 8.005 0.003 44.751", "Pt 6.000 0.003 46.675", "Pt 3.994 0.003 48.605", "Pt 1.993 0.003 50.526", "Pt 8.004 0.003 52.421", "Pt 6.000 0.003 54.340", "Pt 1.993 6.014 44.754", "Pt 7.995 6.014 46.669", "Pt 6.000 6.014 48.611", "Pt 3.997 6.014 50.527", "Pt 1.993 6.014 52.421", "Pt 8.004 6.014 54.340", "Pt 8.005 4.010 44.751", "Pt 6.000 4.010 46.675", "Pt 3.994 4.010 48.605", "Pt 1.993 4.010 50.526", "Pt 8.004 4.010 52.421", "Pt 6.000 4.010 54.340"], "doped": ["As 1.995 0.055 7.384", "Ga 4.171 4.026 8.990", "As 4.000 6.024 10.403", "Ga 6.004 1.984 11.820", "As 6.005 4.008 13.222", "Ga 0.003 0.003 14.656", "As 8.010 2.006 16.073", "As 1.994 3.874 7.772", "Ga 3.824 0.018 8.990", "As 3.999 2.017 10.403", "Ga 6.004 6.032 11.822", "As 6.005 0.002 13.253", "Ga 8.000 4.010 14.655", "As 8.010 6.013 16.073", "As 6.002 7.880 7.772", "Ga 7.831 4.026 8.990", "As 8.007 6.025 10.403", "Ga 1.997 2.025 11.822", "As 1.998 4.009 13.254", "Ga 3.993 0.003 14.655", "As 4.004 2.006 16.073", "As 6.001 4.060 7.384", "Ga 0.165 0.019 8.990", "As 8.007 2.018 10.403", "Ga 1.996 5.991 11.821", "As 1.998 0.001 13.223", "Ga 4.011 4.010 14.655", "As 4.004 6.013 16.073", "H 1.994 6.561 7.256", "H 1.994 4.654 6.488", "H 1.993 2.507 7.137", "H 6.002 6.513 7.138", "H 6.001 0.646 6.488", "H 6.001 2.552 7.260", "Ga 2.001 6.011 17.489", "As 2.003 0.003 18.904", "Ga 4.006 4.010 20.327", "As 4.006 6.014 21.745", "Ga 6.013 2.006 23.156", "As 6.014 4.010 24.569", "Ga 8.011 0.004 26.003", "As 8.006 2.010 27.419", "Ga 2.012 6.009 28.807", "As 2.009 0.004 30.205", "Ga 3.981 4.011 31.700", "Ga 2.001 2.009 17.490", "As 2.003 4.010 18.909", "Ga 4.003 0.003 20.326", "As 4.006 2.006 21.745", "Ga 6.013 6.015 23.156", "As 6.016 0.003 24.573", "Ga 8.009 4.011 25.997", "As 8.006 6.011 27.419", "Ga 2.012 2.012 28.807", "As 2.021 4.011 30.224", "Ga 3.969 0.004 31.665", "Ga 6.007 6.016 17.492", "As 6.009 0.003 18.912", "Ga 8.014 4.010 20.326", "As 8.018 6.014 21.743", "Ga 2.004 2.007 23.167", "As 2.006 4.010 24.587", "Ga 4.019 0.003 25.995", "As 4.025 2.008 27.411", "Ga 6.012 6.013 28.859", "As 6.011 0.004 30.284", "Ga 0.041 4.011 31.658", "Ga 6.007 2.004 17.492", "As 6.009 4.010 18.908", "Ga 8.016 0.003 20.325", "As 8.018 2.006 21.743", "Ga 2.004 6.014 23.167", "As 2.006 0.003 24.588", "Ga 4.019 4.011 25.994", "As 4.025 6.013 27.412", "Ga 6.012 2.009 28.859", "As 6.008 4.011 30.291", "Ga 0.044 0.004 31.657", "As 3.954 6.034 33.106", "Ga 6.034 1.988 34.385", "As 5.990 4.011 35.712", "Si 7.850 0.002 37.519", "Pt 7.977 1.975 38.840", "Pt 6.006 2.009 40.961", "Pt 3.981 2.009 42.849", "Pt 3.921 0.003 40.920", "Pt 1.985 0.003 42.849", "Pt 1.994 0.002 38.756", "As 3.954 1.988 33.106", "Ga 6.035 6.033 34.385", "As 6.080 0.003 35.810", "Ga 7.813 4.011 37.328", "Pt 7.977 6.045 38.842", "Pt 6.006 6.011 40.962", "Pt 3.981 6.010 42.848", "Pt 3.920 4.009 40.909", "Pt 1.982 4.009 42.834", "Pt 1.975 4.009 38.732", "As 0.071 6.015 33.070", "Ga 1.995 2.006 34.630", "As 1.995 4.010 36.052", "Ga 4.154 0.001 37.363", "Pt 4.013 2.004 38.920", "Pt 1.984 2.008 40.861", "Pt 0.001 2.011 42.847", "Pt 0.063 0.003 40.921", "Pt 6.003 0.003 42.821", "Pt 6.003 0.003 39.111", "As 0.070 2.007 33.071", "Ga 1.994 6.014 34.630", "As 1.892 0.004 36.071", "Ga 4.174 4.011 37.362", "Pt 4.012 6.015 38.923", "Pt 1.985 6.010 40.862", "Pt 0.002 6.008 42.847", "Pt 0.070 4.009 40.864", "Pt 6.008 4.009 42.814", "Pt 6.002 4.010 39.117", "Pt 6.001 2.009 44.738", "Pt 4.003 2.007 46.671", "Pt 1.993 2.006 48.610", "Pt 8.002 2.007 50.528", "Pt 6.000 2.007 52.421", "Pt 3.997 2.007 54.340", "Pt 3.994 0.002 44.755", "Pt 1.995 0.003 46.684", "Pt 8.005 0.003 48.606", "Pt 5.999 0.003 50.524", "Pt 3.996 0.003 52.421", "Pt 1.993 0.003 54.340", "Pt 6.001 6.011 44.738", "Pt 4.003 6.013 46.671", "Pt 1.993 6.014 48.610", "Pt 8.002 6.013 50.528", "Pt 6.000 6.014 52.421", "Pt 3.997 6.014 54.340", "Pt 3.994 4.010 44.755", "Pt 1.994 4.009 46.686", "Pt 8.005 4.010 48.607", "Pt 6.000 4.010 50.523", "Pt 3.996 4.010 52.421", "Pt 1.993 4.010 54.340", "Pt 1.989 2.009 44.761", "Pt 7.995 2.008 46.677", "Pt 5.999 2.006 48.613", "Pt 3.997 2.006 50.529", "Pt 1.993 2.007 52.421", "Pt 8.004 2.007 54.340", "Pt 8.000 0.002 44.770", "Pt 5.995 0.002 46.680", "Pt 3.993 0.003 48.606", "Pt 1.993 0.003 50.527", "Pt 8.004 0.003 52.421", "Pt 6.000 0.003 54.340", "Pt 1.989 6.010 44.760", "Pt 7.995 6.011 46.676", "Pt 5.999 6.014 48.613", "Pt 3.997 6.014 50.529", "Pt 1.993 6.014 52.421", "Pt 8.004 6.014 54.340", "Pt 8.003 4.009 44.763", "Pt 5.997 4.010 46.681", "Pt 3.994 4.010 48.608", "Pt 1.992 4.010 50.527", "Pt 8.004 4.010 52.421", "Pt 6.000 4.010 54.340"]}, "notes_on_the_results": {"warnings": ["In r²SCAN a site about halfway to the interior of GaAs differs from the like site there by −0.37 eV, so that reference depends on its depth or its neighbours.", "In r²SCAN the segregation energy from GaAs changes by +0.18 eV at the lower density, so the main value isn't a lone dopant's."]}, "run_times": ["r²SCAN relaxation in our DFT code, 19 runs (166 atoms): 454 to 2,425 s each on 16 vCPUs (AMD EPYC).", "search of the dopant's sites with the learned potential PET-MAD (166 atoms): 284 s on 16 vCPUs (AMD EPYC).", "r²SCAN single point in our DFT code, 11 runs (166 to 332 atoms): 307 to 1,814 s each on 32 vCPUs (AMD EPYC).", "HSE06 single point in our DFT code, 4 runs (166 atoms): 438 to 561 s each on 32 vCPUs (AMD EPYC).", "r²SCAN single point in our DFT code, 8 runs (166 atoms): 158 to 281 s each on 16 vCPUs (AMD EPYC).", "run in our DFT code that needed a larger machine, 4 runs (166 atoms): 583 to 735 s each on 32 vCPUs (AMD EPYC).", "run in our DFT code that needed a larger machine, 3 runs (166 atoms): 490 to 827 s each on 60 vCPUs (AMD EPYC).", "HSE06 single point in our DFT code, 4 runs (166 atoms): 373 to 616 s each on 60 vCPUs (AMD EPYC).", "r²SCAN relaxation in our DFT code, 4 runs (332 atoms): 457 to 1,043 s each on 32 vCPUs (AMD EPYC).", "r²SCAN band edges of a bulk crystal in our DFT code, 2 runs (2 atoms): 5 to 7 s each on 16 vCPUs (AMD EPYC).", "HSE06 band edges of a bulk crystal in our DFT code (2 atoms): 8 s on 16 vCPUs (AMD EPYC)."]}